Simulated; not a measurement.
{"formula": "InN", "space_group": "P6_3mc", "property": "a dopant's or impurity's charge states, levels and formation energy", "of": {"defect": "interstitial Cr"}, "series": ["Guests between the atoms in InN (P6_3mc)", "Cr between the atoms in different crystals"], "results": {"r²SCAN": {"method": {"name": "r²SCAN supercell at one k-point, searched from several starting structures in PBEsol, corrected for its size, and set against HSE06's band edges, with the energies of the states that are stable or nearly so from a larger supercell of 140 atoms at four k-points", "program": "VASP 6.6.1 for the supercells and the alignment of the band edges, and our DFT code for the host's permittivities, gap in HSE06 and competing phases, with our own scripts for the search, the relaxations and the size correction", "known_error": "As it's run here, against 10 measured levels of interstitials (all in Si or Ge), this method was 0.08 eV off on average, or 7% of the gap (18% at worst), where guessing mid-gap is 27% off. Any that it didn't find in the gap (2) count as at its edge. That passed our mark. For impurities of all sorts it missed our pass mark in Ge, since it lacked over a fifth of the levels and it often mistook the change from one guest to another: 29 levels were 24% of the gap off on average, and mostly too high. The tests of the method as it's run here weren't blind: the calculation, and our rules for which values count, were refined after results on those cases had been seen, though nothing was fitted to them. Formation energies were checked only for 8 interstitial 3d metals in Si, and were 0.43 eV (16%) from measured ones on average, and mostly too low.", "formation_energies": "They are VASP's, all lowered by 0.14 eV, which is our DFT code's difference from it on single points at a charge of +3, each with its own elements. That is because VASP's PAW files here are lighter."}, "values": {"host_band_gap_in_HSE06_eV": 0.68, "stable_charges": [3, 2], "further_charges_may_be_stable": true, "transition_levels": [{"charges": "+3/+2", "above_valence_band_eV": null, "below_conduction_band_eV": null}], "formation_energy_with_fermi_level_at_valence_band_top_eV": {"+4": 0.58, "+3": 0.52, "+2": null}, "formation_energy_with_fermi_level_in_mid_gap_eV": 1.53, "growth_for_these_energies": {"chemical_potentials_from_elements_at_0_K_eV": {"Cr": -1.55}, "in_equilibrium_with": ["elemental In", "solid CrN from the Materials Project"]}, "unpaired_electrons": {"+3": 3}}, "bader_charges": {"method": "Bader's partition of r²SCAN's density in our DFT code, on VASP's structures and spins, in units of e. They are usually much smaller than formal charges.", "by_the_cell's_charge": {"+3": {"guest": 1.32, "nearest_neighbours": [{"element": "N", "count": 3, "mean_charge": -1.51, "in_the_perfect_crystal": -1.56}]}}}, "second_code": {"method": "Our DFT code repeated the stable states in r²SCAN as single points on VASP's structures and spins, with its own PAW files and its own energies of the elements. It then searched each for a lower electronic state, with the spin free and the atoms held. The structures, the band edges, any change in a larger supercell and any hydrogen-like estimate are taken from the first calculation, so those aren't checked.", "formation_energy_from_the_elements_in_mid_gap": {"VASP_eV": 0.12, "dft_eV": -0.02, "difference_as_percent": -115.1}, "search_by_charge": {"+3": "It found no state more than 0.05 eV lower."}}}, "HSE06": {"method": {"name": "HSE06 supercell at one k-point, with the atoms relaxed from where r²SCAN left them after a search in PBEsol, and also from where the other hybrid did, and corrected for its size, with r²SCAN's changes of energy in a larger supercell of 140 atoms at four k-points", "program": "Our DFT code, after the semilocal runs in VASP 6.6.1, with our own scripts for the search, the relaxations and the size correction", "known_error": "As it's run here, against 9 measured levels of interstitials (all in Si or Ge), this method was 0.13 eV off on average, or 12% of the gap (28% at worst), where guessing mid-gap is 26% off. Any that it didn't find in the gap (2) count as at its edge. That missed our pass mark, since it lacked over a fifth of the levels. It gave no value for 1 more. For impurities of all sorts it missed our pass mark in Ge, since it lacked over a fifth of the levels and it often mistook the change from one guest to another: 30 levels were 24% of the gap off on average, and mostly too high. The tests of the method as it's run here weren't blind: the calculation, and our rules for which values count, were refined after results on those cases had been seen, though nothing was fitted to them."}, "values": {"host_band_gap_eV": 0.68, "stable_charges": null, "transition_levels": [{"charges": "+3/+2", "above_valence_band_eV": null, "below_conduction_band_eV": null}, {"charges": "+2/+1", "above_valence_band_eV": null, "below_conduction_band_eV": null}, {"charges": "+1/0", "above_valence_band_eV": null, "below_conduction_band_eV": null}]}}, "DD-RSH-CAM": {"method": {"name": "DD-RSH-CAM supercell at one k-point, with the atoms relaxed from where r²SCAN left them after a search in PBEsol, and also from where the other hybrid did, and corrected for its size, with r²SCAN's changes of energy in a larger supercell of 140 atoms at four k-points", "program": "Our DFT code, after the semilocal runs in VASP 6.6.1, with our own scripts for the search, the relaxations and the size correction", "known_error": "As it's run here, against 9 measured levels of interstitials (all in Si or Ge), this method was 0.23 eV off on average, or 20% of the gap (54% at worst), and mostly too high, where guessing mid-gap is 26% off. Any that it didn't find in the gap (2) count as at its edge. That missed our pass mark, since it lacked over a fifth of the levels. It gave no value for 1 more. For impurities of all sorts it missed our pass mark in Ge, since it lacked over a fifth of the levels and it often mistook the change from one guest to another: 30 levels were 23% of the gap off on average, and mostly too high. The tests of the method as it's run here weren't blind: the calculation, and our rules for which values count, were refined after results on those cases had been seen, though nothing was fitted to them."}, "values": {"host_band_gap_eV": 0.68, "stable_charges": null, "transition_levels": [{"charges": "+3/+2", "above_valence_band_eV": 0.66, "below_conduction_band_eV": 0.02}, {"charges": "+2/+1", "above_valence_band_eV": null, "below_conduction_band_eV": null}, {"charges": "+1/0", "above_valence_band_eV": null, "below_conduction_band_eV": null}]}}}, "agreement": "This defect has no settled list of stable charges in HSE06 or DD-RSH-CAM, so the functionals aren't compared on those, or on whether it has donor or acceptor levels. No level has a value in two of them. Levels that aren't settled in r²SCAN, HSE06 and DD-RSH-CAM are left out of this comparison, and may differ more. These results aren't independent: the hybrids start from r²SCAN's structures and spins, or from each other's, and try no other charge, and r²SCAN takes HSE06's band edges.", "formation_energy_from_the_elements_in_mid_gap": {"about": "The guest comes from its element at 0 K, and any atom that it replaces returns to its own, so no compound limits their chemical potentials. The Fermi level is in the middle of HSE06's gap, and each method has its own lowest charge there. The elements have r²SCAN's structures and magnetic orders in each method, but for weak moments and moves worth under 0.05 eV, and any change that r²SCAN found in a larger supercell is added in each. Unless it's noted otherwise, the r²SCAN and rev-vdW-DF2 values are VASP's, shifted by our DFT code's difference from it on single points in r²SCAN. The HSE06 value comes from the same code and supercells as its levels, with no dispersion forces. The rev-vdW-DF2 value comes from single points in VASP on r²SCAN's structures and spins, at each charge within 0.5 eV of the lowest in r²SCAN. HSE06's and rev-vdW-DF2's formation energies haven't been checked against measurements.", "r²SCAN": {"program": "VASP, shifted towards our DFT code", "charge": 3, "energy_eV": -0.02}, "HSE06": {"no_value": "It isn't settled in this method."}, "rev-vdW-DF2": {"program": "VASP, shifted towards our DFT code", "charge": 3, "energy_eV": 0.31}, "agreement": {"on_the_sign": "too near zero to tell", "spread_eV": 0.33, "spread_as_percent_of_the_mean_size": 200}}, "explaining_quantities": {"about": "These are for the first supercell, and the charges that came out stable, except those whose energy is only an estimate. Each functional relaxes from the last one's structure, and stops once it's predicted to gain under 8 meV more (16 in r²SCAN, after its first step), so distances may be a few hundredths of an Å off its own minimum, or still the last one's. One k-point can split bonds that should be equal, by as much as 6% for a soft centre in a narrow gap, and so a splitting of that size doesn't show a real distortion. A guest's move off its site may be false too. Orbitals are Kohn–Sham ones at the supercell's one k-point, which misses the band edges, and count from that functional's own valence-band top with no correction for the cell's charge, so they aren't transition levels. The nearest atoms needn't all be bonded.", "host_band_edges_on_r²SCAN's_structure_with_the_mean_potentials_aligned": {"r²SCAN": {"valence_band_top_eV": 0.0, "conduction_band_bottom_eV": 0.08}, "HSE06": {"valence_band_top_eV": -0.49, "conduction_band_bottom_eV": 0.19}}, "host_static_permittivity_in_HSE06_principal_values": [12.0, 12.0, 13.5], "r²SCAN": {"moments_and_shares": "within VASP's atomic spheres", "by_charge": {"+3": {"nearest_atoms_Å": {"N": [1.9, 1.91, 1.91], "In": [2.69]}, "largest_move_of_a_host_atom_Å": 0.33, "the_cell's_moment_μB": 3, "moment_on_the_guest_μB": 2.44, "highest_filled_orbital": {"eV": -0.12, "percent_on_the_guest": 51}, "lowest_empty_orbital": {"eV": 1.03, "percent_on_the_guest": 27}}}}, "HSE06": {"moments_and_shares": "Hirshfeld's and Voronoi's, in our DFT code", "by_charge": {"+3": {"is_settled": false, "nearest_atoms_Å": {"N": [1.95, 1.95, 1.96], "In": [2.71]}, "largest_move_of_a_host_atom_Å": 0.26, "the_cell's_moment_μB": 3, "moment_on_the_guest_μB": 2.67, "highest_filled_orbital": {"eV": -0.26, "percent_on_the_guest": 2}, "lowest_empty_orbital": {"eV": 1.72, "percent_on_the_guest": 10}}}}, "DD-RSH-CAM": {"moments_and_shares": "Hirshfeld's and Voronoi's, in our DFT code", "by_charge": {"+3": {"is_settled": false, "nearest_atoms_Å": {"N": [1.95, 1.96, 1.96], "In": [2.71]}, "largest_move_of_a_host_atom_Å": 0.28, "the_cell's_moment_μB": 3, "moment_on_the_guest_μB": 2.77, "highest_filled_orbital": {"eV": -0.29, "percent_on_the_guest": 0}, "lowest_empty_orbital": {"eV": 1.93, "percent_on_the_guest": 5}}, "+2": {"is_settled": false, "nearest_atoms_Å": {"N": [2.06, 2.07, 2.07], "In": [2.69]}, "largest_move_of_a_host_atom_Å": 0.23, "the_cell's_moment_μB": 4, "moment_on_the_guest_μB": 3.45, "highest_filled_orbital": {"eV": -0.04, "percent_on_the_guest": 30}, "lowest_empty_orbital": {"eV": 2.03, "percent_on_the_guest": 1}}}}}, "structure": {"host": {"relaxed_in": "r²SCAN", "relaxed_by": "our DFT code", "cell": {"a": 3.547, "c": 5.722}, "sites": [["In", "2b", "1/3", "2/3", 0], ["N", "2b", "1/3", "2/3", 0.3794]], "starting_structure": "a measured one from the Crystallography Open Database"}, "defect_in_r²SCAN": {"supercell_vectors_Å": [[10.642, 0.0, 0.0], [5.321, 9.217, 0.0], [0.0, 0.0, 11.444]], "the_16_nearest_atoms_from_the_guest_by_charge_Å": {"+3": [["N", -1.59, -0.91, 0.49], ["N", 1.6, -0.91, 0.49], ["N", 0.01, 1.85, 0.48], ["In", 0.01, -2.27, 1.44], ["In", -1.96, 1.16, 1.44], ["In", 1.97, 1.15, 1.44], ["In", -1.82, -1.04, -1.84], ["In", 1.85, -1.04, -1.83], ["In", 0.02, 2.13, -1.83], ["N", 0.02, -2.03, -2.33], ["N", -1.76, 1.05, -2.33], ["N", 1.8, 1.04, -2.33], ["N", 0.01, -2.05, 3.52], ["N", -1.78, 1.06, 3.52], ["N", 1.8, 1.05, 3.52], ["N", 0.01, -4.13, 0.51]]}}}, "notes": {"on all the methods": ["Charges from +4 to +2 were calculated, in a supercell of 72 atoms whose images lie 10.6 Å apart. There, at one mean-value k-point, away from Γ, VASP relaxed 60 defect structures with PBEsol, and then, with r²SCAN, the best at each charge that the defect held. A relaxation stops, often at its first step in the second functional, once it is predicted to gain under 4 meV more in the first or 8 meV in the second (16 after its first step), and that gain is counted. One that runs out of steps may have up to 50 meV left. The size correction (after Kumagai and Oba) uses a static permittivity of 12.0 to 13.5 by axis, from our DFT code's perturbation theory with HSE06. That permittivity may not be converged. Of the structures in PBEsol, 36 began from random places, at charges of +4, +3 and +2, and two of these came to no usable end. Where PBEsol left other forms near the best there, the lowest few were relaxed in r²SCAN too. Last, two in PBEsol began from the best structure of a nearby charge. That stage, with its finds carried to nearby charges, lowered the first supercell's own state by 0.48 eV at +4. Since the first supercell's size can decide between close structures, two more of them, at a charge of +3, were relaxed in r²SCAN in a larger one too. No clearly lower state came of that.", "Only its likeliest places and some random ones were calculated, so a lower one may have been missed.", "A guest that takes a host atom's site, and leaves that atom between the others, can count as this defect too, but the search often misses such forms. The values aren't compared with those of the two as separate defects, which may cost less.", "Only the nearest neighbours are listed, so longer bonds may be left out.", "Every value leaves out spin–orbit coupling.", "The host was relaxed with its symmetry kept. On a coarser k-mesh that both codes took, VASP's gap with the supercell's PAW files differs from our DFT code's in HSE06 by −0.010 eV (−1.4%), and in DD-RSH-CAM by +0.002 eV (+0.3%).", "DD-RSH-CAM's share of exact exchange comes from the electronic permittivity in HSE06, since r²SCAN nearly closes the gap, and wasn't made self-consistent. Fitted to the screening in the random-phase approximation on r²SCAN's bands, its inverse range is 1.35 Å⁻¹.", "The search can still miss a lower structure. In 91 settled defects of a random sample, twelve further random starting structures at each charge that they held lowered the least energy at some Fermi level by over 0.1 eV in 11, in r²SCAN's first supercell. The median of those falls was 0.4 eV (17% of the gap), and the largest 1.9 eV. Counting unstable charges too, 27 of 424 states fell by over 0.1 eV. This record's values include no such further random structures.", "At a charge of +4, the stage with random starts replaced the search's earlier state, for a gain of under 0.5 eV. That earlier state didn't go on to any larger supercell or hybrid, where it could be the lower. ", "To scale any error here, 0.1 eV is 15% of this crystal's gap in HSE06. The tests and other runs of ours that the methods' notes cite mostly used earlier builds of the programs."], "on r²SCAN": ["Aligned by the mean electrostatic potential, HSE06's valence-band top lies 0.49 eV below r²SCAN's, and its conduction-band bottom 0.11 eV above r²SCAN's, whose gap is 0.08 eV with the supercell's settings. Unless it is said below, a deep level stays put while those edges move, so its depth changes by that edge's shift.", "With r²SCAN, VASP also relaxed the states that are stable or nearly so in a larger supercell, of 140 atoms whose images lie 13.6 Å apart, and corrected them likewise. That changed their energies by −0.02 eV at +4 and −0.21 eV at +3. In that cell they and the perfect crystal were last relaxed with four k-points in place of one, which by itself changed their energies by up to 0.02 eV. The results include those changes, while the structures are the first cell's. Any other charge takes the change of the nearest one that was repeated. Counting from the valence-band top, the first cell alone gave (+4/+3) at 0.12 eV; (+3/+2) not settled; (+2/+1) not settled; (+1/0) not settled. A still larger cell might move the formation energy by up to as much again, either way.", "The level (+3/+2) isn't given: a further electron may well be held like the one before it, but this method can't show how deeply. It isn't known whether the defect can turn negative.", "At a charge of +3, with three unpaired electrons and 92% of the atoms' spin on one Cr, it has 3 N at 1.91 Å.", "By these energies the crystal can't form from N₂ at 1000 K and 1 bar (−1.03 eV for N), so the growth that needs the least of that gas is taken, whether or not it is the best. From its element at 0 K, whatever else that would form, it costs 1.55 eV less.", "Where Cr has a partly filled d or f shell, its levels are less sure, since r²SCAN misplaces such a shell.", "These further numbers aren't settled. By r²SCAN's own states, at +4, +3 and +2, (+3/+2) lies 0.34 eV inside the conduction band. A carrier in a wide orbital is counted from its band edge there, and moves with it from r²SCAN to HSE06. The energy of so spread an electron depends on the cell. At its one k-point, the perfect crystal's lowest empty level lies 1.29 eV above the conduction-band bottom.", "Whether a charge more negative than +2 is stable isn't known, since that turns on an energy that this method can't give.", "These numbers aren't settled, and are only for information. With the Fermi level at the valence-band top, the formation energy came out at 1.15 eV or less at a charge of +2, 1.80 eV or less at +1 and 2.47 eV or less at 0. A bound isn't a run's energy, but that of the next charge with a weakly bound carrier added.", "The size correction reaches 2.9 eV in the first supercell, so the energy at a charge of +4 and +3 is less sure.", "The search was cut short on the side of more positive charges, so one that isn't counted may be stable near the valence band.", "The chemical potentials rest on energies at 0 K in r²SCAN, by our DFT code, of the elements, the host and any competing phases, each relaxed within its symmetry and searched for lower magnetic states in small cells. Those phases were picked from lists of known and predicted crystals by earlier calculations and learned potentials' estimates, so one may have been missed. Unmeasured cells that seem to be only the host with a little of the guest weren't counted."], "on HSE06": ["Our DFT code then relaxed the perfect cell and six of the defect's structures in HSE06, on the same lattice. The perfect cell's atoms hardly moved. The valence-band top and the gap of 0.68 eV are HSE06's by our DFT code for the crystal's own cell, whose atoms were relaxed likewise, but on a k-mesh and with its symmetry kept. That hardly changed the gap.", "At each structure's end our DFT code searched for a lower electronic state, with the net spin free. The atoms were held in that search, so it can miss a state that is lower only once they have moved. For the states that count it found none more than 0.03 eV lower.", "At a charge of +4 the defect was also relaxed from the structure and spin that it has in DD-RSH-CAM, which gave the state that counts, whose gain on relaxing is from there. At a charge of +3 the defect was also relaxed from the structure and spin that it has in DD-RSH-CAM, which gave the state that counts, whose gain on relaxing is from there. At a charge of +2 the defect was also relaxed from the structure and spin that it has in DD-RSH-CAM, which gave no clearly lower state that it holds tightly.", "With r²SCAN, VASP also relaxed the states that are stable or nearly so in a larger supercell, of 140 atoms whose images lie 13.6 Å apart, and corrected them likewise. That changed their energies by −0.02 eV at +4 and −0.21 eV at +3. In that cell they and the perfect crystal were last relaxed with four k-points in place of one, which by itself changed their energies by up to 0.02 eV. HSE06 wasn't run in that cell, and its energies at those charges are given the same changes. Any other charge takes the change of the nearest one that was repeated.", "As the Fermi level rises through the gap, the defect's charge seems to go from +3 to +2, then +1, then 0. (+3/+2) isn't settled: at a charge of +2, a further electron may well be held like the one before it, but this method can't show by how much. (+2/+1) isn't settled: at a charge of +2, a further electron may well be held like the one before it, but this method can't show by how much. (+1/0) isn't settled: at a charge of +1, a further electron may well be held like the one before it, but this method can't show by how much. It isn't known whether the defect can turn negative.", "Counting from the valence-band top, the study from r²SCAN's energies, in the same gap, has (+3/+2) not settled; (+2/+1) not settled; (+1/0) not settled. Not all of that study's levels are settled.", "At a charge of +3, with three unpaired electrons and 87% of the atoms' spin on one Cr, it has 3 N at 1.95 Å.", "The defect's own relaxation in HSE06 gained 0.01 eV at +4, 0.01 eV at +3 and 0.17 eV at +2.", "Where Cr has a partly filled d or f shell, its levels are less sure, since its starting structures and spins come from semilocal functionals, and a hybrid too can misplace such a shell.", "These further numbers aren't settled. By HSE06's own states, at +4, +3 and +2, (+3/+2) lies 0.03 eV inside the conduction band."], "on DD-RSH-CAM": ["Our DFT code then relaxed the perfect cell and six of the defect's structures in DD-RSH-CAM, on the same lattice. The perfect cell's atoms hardly moved. The valence-band top and the gap of 0.68 eV are DD-RSH-CAM's by our DFT code for the crystal's own cell, whose atoms were relaxed likewise, but on a k-mesh and with its symmetry kept. That hardly changed the gap. DD-RSH-CAM's share of exact exchange falls from 100% at short range to 14% at long range, which is the inverse of the crystal's electronic permittivity, and is half way between at 0.4 Å.", "At each structure's end our DFT code searched for a lower electronic state, with the net spin free. The atoms were held in that search, so it can miss a state that is lower only once they have moved. For the states that count it found none more than 0.03 eV lower.", "At a charge of +4 the defect was also relaxed from the structure and spin that it has in HSE06, which gave no clearly lower state that it holds tightly. At a charge of +3 the defect was also relaxed from the structure and spin that it has in HSE06, which gave no clearly lower state that it holds tightly. At a charge of +2 the defect was also relaxed from the structure and spin that it has in HSE06, which gave no clearly lower state that it holds tightly.", "With r²SCAN, VASP also relaxed the states that are stable or nearly so in a larger supercell, of 140 atoms whose images lie 13.6 Å apart, and corrected them likewise. That changed their energies by −0.02 eV at +4 and −0.21 eV at +3. In that cell they and the perfect crystal were last relaxed with four k-points in place of one, which by itself changed their energies by up to 0.02 eV. DD-RSH-CAM wasn't run in that cell, and its energies at those charges are given the same changes. Any other charge takes the change of the nearest one that was repeated.", "As the Fermi level rises through the gap, the defect's charge seems to go from +3 to +2, then +1, then 0. (+3/+2) lies 0.66 eV above the valence-band top and 0.02 eV below the conduction-band bottom. (+2/+1) isn't settled: at a charge of +1, a further electron may well be held like the one before it, but this method can't show by how much. (+1/0) isn't settled: at a charge of +1, a further electron may well be held like the one before it, but this method can't show by how much. It isn't known whether the defect can turn negative.", "Counting from the valence-band top, the study from r²SCAN's energies, in HSE06's gap of 0.7 eV, has (+3/+2) not settled; (+2/+1) not settled; (+1/0) not settled. Not all of that study's levels are settled.", "At a charge of +3, with three unpaired electrons and 90% of the atoms' spin on one Cr, it has 3 N at 1.96 Å. At a charge of +2, with four unpaired electrons and 86% of the atoms' spin on one Cr, it has 3 N at 2.07 Å.", "The defect's own relaxation in DD-RSH-CAM gained 0.10 eV at +4, 0.10 eV at +3 and 0.30 eV at +2.", "Where Cr has a partly filled d or f shell, its levels are less sure, since its starting structures and spins come from semilocal functionals, and a hybrid too can misplace such a shell."]}, "run_times": ["HSE06 single point, with a search for lower states, in our DFT code (72 atoms): 283 s on 8 vCPUs (AMD EPYC).", "HSE06 relaxation, with a search for lower states, in our DFT code, 7 runs (72 to 73 atoms): 118 to 4,851 s each on 8 vCPUs (AMD EPYC, Intel Xeon).", "HSE06 band edges of the host in our DFT code (4 atoms): 7 s on 16 vCPUs (AMD EPYC).", "HSE06 relaxation of the host's own cell in our DFT code (4 atoms): 11 s on 8 vCPUs (AMD EPYC).", "DD-RSH-CAM single point, with a search for lower states, in our DFT code (72 atoms): 389 s on 8 vCPUs (AMD EPYC).", "DD-RSH-CAM relaxation, with a search for lower states, in our DFT code, 8 runs (72 to 73 atoms): 257 to 6,943 s each on 8 vCPUs (AMD EPYC, Intel Xeon).", "DD-RSH-CAM band edges of the host in our DFT code, 2 runs (4 atoms): 10 to 19 s each on 16 vCPUs (AMD EPYC, Intel Xeon).", "DD-RSH-CAM relaxation of the host's own cell in our DFT code (4 atoms): 12 s on 8 vCPUs (AMD EPYC).", "HSE06 single point of a reference in our DFT code (2 atoms): 151 s on 8 vCPUs (Intel Xeon).", "r²SCAN single point, with a search for lower states, in our DFT code, 2 runs (72 to 73 atoms): 39 to 260 s each on 8 vCPUs (AMD EPYC).", "r²SCAN single point of a reference in our DFT code (2 atoms): 21 s on 8 vCPUs (Intel Xeon)."]}